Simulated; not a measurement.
{"formula": "NaYI4", "space_group": "P2/m", "property": "refractive index and optical absorption", "method": {"name": "r²SCAN+rVV10 by independent particles, moved to HSE06's gap, without excitons, local fields, phonons or spin–orbit coupling", "program": "dft", "known_error": "In our tests on 54 crystals with direct gaps over 1.2 eV, it missed the refractive index measured below the gap by 3% on average, while Abbe numbers were about a quarter too high, and absorption near the edge was often only half the measured."}, "notes": ["Local fields would lower the index and the absorption most for light polarised perpendicular to its layers. In our tests on four layered semiconductors, that index less the one within the layers was 0.2 to 0.6 too high, so a large birefringence may be half the real one, and a small one many times too small or of the wrong sign. If p, d or f levels of I form a band edge, spin–orbit coupling mixes them, which can brighten a weak or forbidden transition, though not one that parity forbids, and can shrink the spread between polarisations.", "The onsets share the error of HSE06's gap. In our tests on 150 semiconductors to which it gave 1 to 4 eV, HSE06 missed the measured gap by 0.3 eV on average, and was up to about 1 eV too narrow in ionic ones.", "The remaining notes are on the crystal's structure and ground state.", "The gap of a halide in r²SCAN+rVV10 is typically 25 to 35% too narrow, by our tests.", "With spin–orbit coupling a gap in r²SCAN+rVV10 is usually too narrow, so it needn't be nearer the real one than the gap without."], "caution": "Some of these results are doubtful; see the notes after them.", "structure": {"cell": {"a": 6.921, "b": 4.395, "c": 7.709, "beta": 90.09}, "sites": [["Na", "1a", 0, 0, 0], ["Y", "1f", 0, 0.5, 0.5], ["I", "2m", 0.2556, 0, 0.6567], ["I", "2n", 0.2515, 0.5, 0.1848]], "relaxed_in": "r²SCAN+rVV10", "starting_structure": "a calculated one from the Alexandria database"}, "values": {"refractive_index_at_long_wavelengths": 2.02, "electronic_permittivity": 4.06, "refractive_index_at_589_nm": 2.1, "refractive_index_at_589_nm_by_polarisation": {"at 39° from a": 2.06, "along b": 2.1, "at 39° from c": 2.13}, "birefringence_at_long_wavelengths": 0.058, "birefringence_at_589_nm": 0.073, "abbe_number": 17, "onset_of_direct_absorption_at_1_per_μm_eV": 3.39, "onset_above_band_gap_eV": 0.15, "onset_of_direct_absorption_at_10_per_μm_eV": 4.37, "direct_absorption_at_589_nm_per_μm": 0, "efficiency_of_an_ideal_solar_cell_0.5_μm_thick_by_direct_absorption_percent": 1.6}, "ground_state": {"method": "r²SCAN+rVV10", "program": "dft", "energy_above_hull_meV_per_atom": 15, "magnetic_order": "none"}, "notes_on_the_results": {"notes": ["Every transition is moved up by 0.58 eV, which makes the least direct gap 3.24 eV, as in HSE06. That is also its band gap.", "The transition across r²SCAN+rVV10's least direct gap, at Γ, is weak: its Kane energy 2|p|²/m is 0.19 eV, as a mean over polarisations. That is summed over the 2 transitions within about 0.03 eV of the lowest. The first transition at that point whose mean Kane energy is 1 eV or more lies 1.30 eV higher.", "Some polarisation reaches 1 per μm at 3.28 eV, and at 4.33 eV all of them do, a spread of 1.05 eV. The first polarisation lies along b and the last along b, 0° apart. In between, the strongest absorption falls back to 1.5 per μm, at 3.53 eV.", "Up to 10 eV, the mean ε₂, smoothed by 0.1 eV, has peaks of 6.2 at 4.7 eV and 6.0 at 7.6 eV.", "Spin–orbit coupling, which is left out, narrows the least direct gap by 0.35 eV, and may move the onsets by as much. A solar cell's efficiency could be far from this one.", "The remaining notes are on the crystal's structure and ground state.", "Learned potentials relaxed some other structures of this formula and put them higher, and DFT didn't calculate them, so one may still be lower."]}, "run_times": {"this_property": ["HSE06 single point with band energies (6 atoms, 48 k-points, bands at 5 k-points): 20 s on 16 vCPUs (Intel Xeon).", "r²SCAN+rVV10 single point with independent-particle optics (6 atoms, 72 k-points, 36-point k-mesh for the optics, 89 bands, k·p interpolation between the k-points): 81 s on 4 vCPUs (Intel Xeon).", "r²SCAN+rVV10 single point with independent-particle optics (6 atoms, 72 k-points, 1 k-point for the optics, 21 empty bands): 39 s on 4 vCPUs (Intel Xeon).", "Together these used 13 vCPU-minutes."]}}